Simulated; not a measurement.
{"formula": "NbFeIrPt", "space_group": "I-4m2", "property": "magnetic ground state among collinear orders", "method": {"name": "r²SCAN", "program": "dft", "known_error": "On metals of V to Ni other than oxides and halides in our tests, it told rightly whether a magnet has a net moment or is an antiferromagnet in 82 of 96, made strong magnets' net moments 14% too large on average, and gave moments to 13 of 22 that have no magnetic order. Its competing phases and elements may have used any of our builds. Put on one zero, their energies agreed within 0.13 meV per atom in nine of ten, but about one magnetic run in fifty ended in another state."}, "notes": ["The moments are spins alone, and a site's is that within a sphere whose radius is about 0.4 of its atom's shortest bond.", "The values with spin–orbit coupling rest on a further run, with no atom moved and the spins started along c. All the others leave it out.", "Moments that are too large can reverse the polarisation's sign, as they do in iron.", "r²SCAN puts the magnetic metals Cr, Fe and Co too low in energy beside many of their compounds, so one that has been made can seem unstable, most of all where that element is among its competing phases.", "In our tests r²SCAN made most magnetic metals' net moments too large, a few by over half. A weak moment can be several times too large, and even a large one may not be real."], "caution": "Some of these results are doubtful; see the notes after them.", "values": {"magnetic_order": "ferromagnetic", "kind_of_order_is_decided_in_this_method": true, "net_moment_μB_per_formula_unit": 2.83, "magnetisation_T": 0.56, "site_moments_μB": {"Nb": -0.24, "Fe": 2.99, "Ir": 0.21, "Pt": 0.07}, "spin_polarisation_at_fermi_level_percent": -24, "with_spin_orbit": {"sizes_of_spin_moments_μB": {"Nb": 0.24, "Fe": 2.99, "Ir": 0.2}, "net_spin_moment_μB_per_formula_unit": 2.82}, "without_it_on_the_same_k_points": {"sizes_of_spin_moments_μB": {"Nb": 0.24, "Fe": 3.0, "Ir": 0.21}, "net_spin_moment_μB_per_formula_unit": 2.83}, "list_of_orders": [{"order": "parallel spins", "energy_meV_per_magnetic_atom": 0}, {"order": "spins opposed in none of the Fe–Fe pairs at 3.92 Å and half at 4.74 Å", "energy_meV_per_magnetic_atom": 48}, {"order": "spins opposed in none of the Fe–Fe pairs at 3.92 Å and all at 4.74 Å", "energy_meV_per_magnetic_atom": 72}, {"order": "spins opposed in all of the Fe–Fe pairs at 3.92 Å and half at 4.74 Å", "energy_meV_per_magnetic_atom": 77}]}, "structure": {"cell": {"a": 3.926, "c": 7.665}, "sites": [["Nb", "2a", 0, 0, 0], ["Fe", "2b", 0, 0, 0.5], ["Ir", "2c", 0, 0.5, 0.25], ["Pt", "2d", 0, 0.5, 0.75]], "relaxed_in": "r²SCAN", "starting_structure": "a calculated one from the Alexandria database"}, "ground_state": {"method": "r²SCAN", "program": "dft", "energy_above_hull_meV_per_atom": 9}, "notes_on_the_results": {"notes": ["By their coarse meshes of k-points, the list's energies can be several meV off.", "The polarisation is averaged over about 0.1 eV, and is negative since it favours the minority spin.", "This is the lowest state found from seven collinear starts. The list's distances and energies, per Fe, are from rougher runs with fewer k-points, on the structure relaxed from parallel spins. With the two compared states relaxed and with the full k-points, the best other state of short period (spins opposed in none of the pairs at 3.92 Å and all at 4.74 Å) lies 67 meV per Fe higher. An order that turns over less often, as with two layers up and two down, or unevenly, as with one spin in four, lies closer to parallel spins, at +48 meV per Fe in the rougher runs, but isn't counted as the best other state. The list leaves out further states, from +110 up."]}}